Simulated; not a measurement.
{"formula": "Y4Pd3Ga16", "space_group": "P4/mmm", "property": "Bader charges", "method": {"name": "r²SCAN, with Bader's analysis of the density", "program": "our DFT code", "known_error": "In our tests on over 100 crystals, our DFT code's and VASP's mean charges of an element differed by 0.01 e in the median, and by about 0.3 e at most, in perchlorates, where our DFT code's match a calculation with all the electrons."}, "notes": ["Sites are numbered by element in the order of the structure's list, and are given only where an element's atoms differ by 0.05 e or more.", "A Bader charge is not an oxidation state: in a salt it's usually smaller, and in an alloy it also counts how the atoms share the space.", "Our own script averages the atoms' charges, and gives any maximum of the density on a bond between two like atoms of a non-metal or metalloid to those atoms.", "Electrons between the atoms, as in an electride, count as an atom's unless the density has a maximum there."], "values": {"mean_charges_e": {"Y": 1.56, "Pd": -0.91, "Ga": -0.22}, "charges_of_unlike_sites_e": {"Pd1": -0.83, "Pd2": -0.95, "Ga1": -0.36, "Ga2": -0.46, "Ga3": -0.43, "Ga4": -0.02}, "mean_basin_volumes_Å3": {"Y": 15.5, "Pd": 20.0, "Ga": 18.6}}, "structure": {"cell": {"a": 6.172, "c": 11.001}, "sites": [["Y", "4i", 0, 0.5, 0.1898], ["Pd", "1a", 0, 0, 0], ["Pd", "2e", 0, 0.5, 0.5], ["Ga", "2g", 0, 0, 0.2332], ["Ga", "2h", 0.5, 0.5, 0.2], ["Ga", "4j", 0.2907, 0.2907, 0], ["Ga", "8r", 0.2547, 0.2547, 0.3765]], "relaxed_in": "r²SCAN", "starting_structure": "a calculated one from the Alexandria database"}, "ground_state": {"method": "r²SCAN", "program": "our DFT code", "energy_above_hull_meV_per_atom": 0, "magnetic_order": "none"}, "run_times": {"this_property": ["Our DFT code, r²SCAN single point with Bader charges (23 atoms, 192 k-points): 28 s on 16 vCPUs (Intel Xeon)."]}}